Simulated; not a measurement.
{"formula": "ZnIrTeO6", "space_group": "P-31c", "property": "lattice thermal conductivity", "of": {"temperature_K": 300}, "method": {"name": "the phonons' Boltzmann equation with three-phonon, four-phonon and isotope scattering but none by spins, and wave-like tunnelling between branches, on forces from r²SCAN", "program": "The DFT code, phono3py 4.13 and FourPhonon 1.3, with our own scripts for the force constants", "known_error": "Our test against measurement left out runs that failed such a check."}, "notes": ["The crystal is taken as perfectly ordered, and any mixing of its elements on one kind of site, as in a solid solution, would usually lower the conductivity, and greatly if their masses differ widely.", "Wavevectors q are in the reciprocal axes of the conventional cell.", "The values leave out spin–orbit coupling.", "The remaining notes are on the crystal's structure and ground state.", "The magnetic orders were compared without spin–orbit coupling, which is strong on Ir, and can change which is lowest.", "r²SCAN can choose the wrong magnetic order, or give one to a crystal that really has none."], "caution": "Some of these results are doubtful; see the notes after them.", "values": {"conductivity_W_per_m_K": null}, "structure": {"cell": {"a": 5.161, "c": 8.815}, "sites": [["Zn", "2b", 0, 0, 0], ["Ir", "2c", "1/3", "2/3", 0.25], ["Te", "2d", "2/3", "1/3", 0.25], ["O", "12i", 0.0055, 0.3515, 0.6323]], "relaxed_in": "r²SCAN", "starting_structure": "a calculated one from the Alexandria database"}, "ground_state": {"method": "r²SCAN", "program": "dft", "energy_above_hull_meV_per_atom": 80, "magnetic_order": "antiferromagnetic", "kind_of_order_is_decided_in_this_method": false}, "notes_on_the_results": {"notes": ["The conductivity isn't settled, since the fitted force constants miss the cubic forces by 26.9%, where the limit is 25%. That is a failure of the fit, which in a magnet or a metal can come of the electrons changing their state as the atoms move.", "The solution itself came to 5.04 W/(m K), as a mean over directions. That and the figures below may be far off, and count as no values. The force constants were fitted to the forces in 20 randomly displaced supercells, without the long-range forces of Born charges, for which the crystal's gap in r²SCAN is too narrow.", "By direction, the solution came to 5.85 W/(m K) in the plane of a and b, and 3.41 along c.", "The forces are those of the antiferromagnetic state that was calculated, at 0 K. Its spins then have less symmetry than the crystal, so the fit averages the force constants over their domains, and misses the harmonic forces by 4.4%. Heat that the spins carry is left out, and so is their scattering of phonons. That scattering would lower the lattice's part, above all where the spins are disordered. In our test at 300 K, MnF₂, MnO and MnTe, and NiO and Fe₂O₃ with a U, came out at 0.7 to 1.4 times their measured conductivities, but Cr₂O₃ at 3.4 times.", "The heat capacity is 2.78 MJ/(m³ K). In displacements as large as classical thermal motion's, the cubic forces are 14% of the harmonic ones. The strongest bonds set that figure, which says little of a loosely held atom. Over all the modes, most of which carry little heat, the phonons' widths are on average 2.5% of their frequencies. Four-phonon collisions make 9% of the scattering of those that carry the heat.", "Half of the heat is carried by phonons below 59 cm⁻¹, and nine tenths below 163, in a spectrum that reaches 683 and whose widest gap runs from 396 to 443. Half is carried by free paths of over 31 nm, in modes that hold 0.74% of the heat capacity. Half is carried by phonons that are faster than 2.8 km/s, and half by those that live longer than 8.1 ps. These medians follow whichever modes still carry the heat, so more scattering can raise them.", "By frequency, in steps of 50 cm⁻¹ from zero, the shares of the heat are 29, 52, 8, 3, 3 and 2%, with 5% above 300. By branch, counted from the lowest at each wavevector, the first 6 carry 12, 30, 24, 7, 10 and 3%, and the other 48 together 15%.", "These are the 8 modes with the largest shares of the heat on this mesh of 405 wavevectors, each with its number of equivalent wavevectors, its frequency, speed and lifetime, and their joint share: branch 3 at q = (1/9, 0, 0), ×6, 51 cm⁻¹, 6.0 km/s, 23 ps, 9.7%; branch 2 at q = (1/9, 0, 0), ×6, 27 cm⁻¹, 3.2 km/s, 73 ps, 8.6%; branch 2 at q = (1/9, 0, 1/5), ×12, 31 cm⁻¹, 2.8 km/s, 44 ps, 6.6%; branch 3 at q = (1/9, 0, 1/5), ×12, 59 cm⁻¹, 5.4 km/s, 11 ps, 6.2%; branch 3 at q = (0, 0, 1/5), ×2, 34 cm⁻¹, 4.3 km/s, 50 ps, 3.6%; branch 2 at q = (1/9, 0, 2/5), ×12, 49 cm⁻¹, 2.6 km/s, 21 ps, 2.2%; branch 1 at q = (1/9, 0, 1/5), ×12, 30 cm⁻¹, 3.1 km/s, 10 ps, 1.9%; branch 4 at q = (1/9, 1/9, 0), ×6, 86 cm⁻¹, 5.6 km/s, 7.0 ps, 1.9%. The modes nearest Γ also stand for the longer waves that the mesh misses, so their shares, and those of the lowest frequencies, depend on the mesh.", "It would be 10% higher without four-phonon scattering, 1% higher with one isotope of each element, and 1% higher by relaxation times. Tunnelling between modes gives 7% of it, or 0.33 W/(m K), which is left out of the shares of the heat above. Our own correction for the longest sound waves, which phono3py's mesh samples poorly, gives 15% of the conductivity. In grains of 100 nm, whose walls scatter every phonon, it is 3.51 W/(m K), or 70% as much. That includes 0.33 W/(m K) of tunnelling, which was calculated again with the walls' scattering added to the modes' widths. Of the heat in those grains, tunnelling aside, half is carried below 76 cm⁻¹ and nine tenths below 238, and the lowest three branches carry 55%. With tunnelling, the conductivity within such a grain is 4.07 W/(m K) along a, 4.07 along b and 2.38 along c. Tunnelling isn't calculated again for the mean values without four-phonon scattering and with one isotope of each element, but is held at 0.33 W/(m K).", "By the fitted force constants, the lowest optical mode at Γ is 65 cm⁻¹, moving the atoms mostly perpendicular to c, with 47% of its kinetic energy on Ir, 32% on Te and 21% on O; and the lowest mode of the waves that double the cell, at A, is 44 cm⁻¹, moving the atoms mostly perpendicular to c, with 42% of its kinetic energy on Ir, 28% on Te and 20% on O. A mode can be low because its atoms are heavy, so these shares needn't show which atom is held most loosely.", "A separate calculation of its harmonic spectrum, by frozen waves, found no imaginary mode at its own wavevectors.", "The remaining notes are on the crystal's structure and ground state.", "The magnetic order is undecided, since the lowest states are too close to rank with confidence.", "The gap depends on the order: in r²SCAN and on the same k-points, another state, with a net moment of 1.0 μB per formula unit, has a gap that is 0.10 eV narrower.", "A distortion to a lower symmetry strains the crystal by up to 0.5% and shifts atoms by up to 0.04 Å, which is averaged out in the structure that is given.", "The ground state's band edges weren't searched for again with spin–orbit coupling, so its gap with that may be too wide.", "Without a U, the gap in r²SCAN of a compound with moments on an open d shell can be several times too narrow."]}, "run_times": {"this_property": ["Drawing of randomly displaced supercells: 7 s on 4 vCPUs (AMD EPYC).", "r²SCAN single point, 12 runs (360 atoms, spin-polarised): from 6.6 min (2×2×2 k-mesh) to 41 min (18 k-points) on 32 vCPUs, summing to 3.3 h.", "r²SCAN single point, 12 runs (spin-polarised): from 7.2 min (216 atoms, 12 k-points) to 18 min (288 atoms, 12 k-points) on 16 vCPUs (AMD EPYC), summing to 2.4 h.", "phono3py and FourPhonon, phonon Boltzmann transport with three-phonon scattering and randomly sampled four-phonon processes, after a fit of force constants to given forces (18 atoms, 405 three-phonon q-points): 4.2 min on 16 vCPUs (AMD EPYC).", "Together these used 146 vCPU-hours."]}}